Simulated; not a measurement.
{"material": "AlN with Mg on 12.5% of the cation sites and Zr on 12.5% of the cation sites, with the dopants in quasi-random arrangement 3, stress-free", "wanted": "its permittivity, stiffness and piezoelectric constants", "series": ["AlN with 6 Mg on cation sites and 6 Zr on cation sites, in a cell of 48 formula units, stress-free: the dopants' arrangement changes", "AlN with n Mg on cation sites and n Zr on cation sites, in a cell of 48 formula units, with the dopants in quasi-random arrangement 3, stress-free: the number n changes"], "method": "Plane-wave PAW DFT in our DFT code, at 0 K, in a neutral periodic cell of 48 formula units, Al36Mg6Zr6N48, with a smooth cutoff centred at 570 eV (510 in HSE06). Structures were searched with the learned potential PET-MAD, and relaxed on the forces of r²SCAN+rVV10. The cations are in one fixed quasi-random arrangement. The cell's a and c are relaxed, and it keeps its hexagonal shape. Values in r²SCAN, PBEsol, LDA and HSE06 are each relaxed again in that functional, on its own lattice. Gaps are between the last filled and the first empty level on four k-points that include Γ, after a search for lower electronic states. Optical permittivities and Born charges are by perturbation theory, on k-points that our DFT code refines. The ions' harmonic response, the stiffness and the Berry phases are by finite differences on the k-point (¼, ¼, ¼), and in HSE06 on those four points.", "definitions": "Permittivities are relative and at fixed strain, stiffnesses are at fixed field, and piezoelectric constants are the proper ones. All are those of one domain, with no part from moving walls, hopping defects or a change of phase. Axis 3 is c, from a cation to the anion that it bonds along c, and the tensors are averaged about it. d33f = e33/C33 and e31f = e31 − e33·C13/C33 are a clamped film's, kt² = e33²/(e33² + ε₀·ε33·C33), and the sound speed is the longitudinal one at open circuit. The effective polar frequency is that at which one vibration with all the Born charges' strength would give the ions' part of the permittivity. The shifts are means along axis 3, for a field or a strain along it, and linearity is tested only there. Coordinations are Hoppe's effective ones.", "known_errors": ["Mean errors of r²SCAN+rVV10 against measurements at room temperature, with marks that were set beforehand: undoped wurtzites' stiffness, 5% on 15 values (mark 10%); undoped wurtzites' piezoelectric constants, 17% on 6 values (mark 20%); undoped wurtzites' static permittivity, 8% on 5 values (mark 15%); AlScN's stiffness, 5% on 14 values (mark 10%) and 8% on 6 changes with doping (mark 50%); AlScN's piezoelectric constants e, 10% on 11 values (mark 20%) and 22% on 2 changes with doping (mark 50%); AlScN's piezoelectric constants d, 13% on 7 values (mark 30%); d33 in wurtzite alloys other than AlScN, 57% on 4 values (mark 30%), which misses; their gain in d33, 37% on 6 changes with doping (mark 50%); AlN alloys' coupling, 36% on 7 values (mark 30%) and 65% on 2 changes with doping (mark 50%), which misses; AlN alloys' sound speed, 6% on 5 values (mark 7%) and 20% on 3 changes with doping (mark 50%); AlN alloys' static permittivity, 19% on 8 values (mark 20%); wurtzites' optical permittivity, 12% on 11 values (mark 10%) and 37% on 5 changes with doping (mark 50%), which misses.", "For AlN and its alloys alone, the sizes were off by these amounts: static permittivity −35 to +15% (9 values); constants e −13 to +24% (14 values); constants d −22 to +28% (9 values); coupling −4 to +94% (7 values); stiffness −16 to +14% (19 values); optical permittivity −6 to −3% (3 values).", "Most alloys' measured values are films' or resonators', and laboratories differ by up to about half, so that error may not all be the method's. Strained films, GaN's piezoelectric constants and hosts other than AlN, GaN and ZnO weren't checked against measurements.", "Against denser k-meshes, in three alloys, the semilocal permittivities, stiffnesses and e33 moved by 0.2% at most, and the shears' e by under 2%.", "In 8 polar cells VASP, along our DFT code's patterns of shifts, differed on average by 12.6% in the ions' part of ε33, 1.2% in e33 and 0.3% in C33.", "In 12 nitride alloys, the standard deviation between two or three quasi-random arrangements was 0 to 8% in e33, 1 to 12% in d33f and 0 to 5% in ε33."], "phases": {"wurtzite": {"static_permittivity_33": {"r²SCAN+rVV10": 11.49, "r²SCAN": 11.5, "PBEsol": 12.34, "LDA": 12.09, "HSE06": 11.5}, "static_permittivity_11": {"r²SCAN+rVV10": 8.91, "r²SCAN": 8.94, "PBEsol": 9.48, "LDA": 9.28, "HSE06": 8.81}, "optical_permittivity_33": {"r²SCAN+rVV10": 4.94, "r²SCAN": 4.92, "PBEsol": 5.42, "LDA": 5.32, "HSE06": 4.76}, "optical_permittivity_11": {"r²SCAN+rVV10": 4.74, "r²SCAN": 4.72, "PBEsol": 5.17, "LDA": 5.09, "HSE06": 4.57}, "e33_C_per_m2": {"r²SCAN+rVV10": 2.13, "r²SCAN": 2.06, "PBEsol": 2.23, "LDA": 2.34, "HSE06": 2.17}, "e31_C_per_m2": {"r²SCAN+rVV10": -0.69, "r²SCAN": -0.66, "PBEsol": -0.72, "LDA": -0.76, "HSE06": -0.68}, "e15_C_per_m2": {"r²SCAN+rVV10": -0.31, "r²SCAN": -0.3, "PBEsol": -0.33, "LDA": -0.35, "HSE06": -0.3}, "d33_pm_per_V": {"r²SCAN+rVV10": 12.4, "r²SCAN": 11.8, "PBEsol": 15.0, "LDA": 15.4, "HSE06": 12.9}, "d31_pm_per_V": {"r²SCAN+rVV10": -4.7, "r²SCAN": -4.4, "PBEsol": -5.7, "LDA": -5.8, "HSE06": -4.8}, "d15_pm_per_V": {"r²SCAN+rVV10": -3.1, "r²SCAN": -2.9, "PBEsol": -3.5, "LDA": -3.6, "HSE06": -2.9}, "d33f_pm_per_V": {"r²SCAN+rVV10": 8.07, "r²SCAN": 7.78, "PBEsol": 9.35, "LDA": 9.45, "HSE06": 8.35}, "e31f_C_per_m2": {"r²SCAN+rVV10": -1.67, "r²SCAN": -1.59, "PBEsol": -1.84, "LDA": -1.96, "HSE06": -1.7}, "thickness_coupling_kt2_percent": {"r²SCAN+rVV10": 14.4, "r²SCAN": 13.6, "PBEsol": 16.0, "LDA": 17.1, "HSE06": 15.1}, "C33_GPa": {"r²SCAN+rVV10": 263, "r²SCAN": 265, "PBEsol": 239, "LDA": 248, "HSE06": 259}, "C11_GPa": {"r²SCAN+rVV10": 329, "r²SCAN": 328, "PBEsol": 307, "LDA": 321, "HSE06": 330}, "C12_GPa": {"r²SCAN+rVV10": 140, "r²SCAN": 137, "PBEsol": 136, "LDA": 145, "HSE06": 140}, "C13_GPa": {"r²SCAN+rVV10": 121, "r²SCAN": 119, "PBEsol": 120, "LDA": 127, "HSE06": 122}, "C44_GPa": {"r²SCAN+rVV10": 102, "r²SCAN": 102, "PBEsol": 94, "LDA": 98, "HSE06": 104}, "sound_speed_along_c_km_per_s": {"r²SCAN+rVV10": 9.23, "r²SCAN": 9.23, "PBEsol": 8.9, "LDA": 9.0, "HSE06": 9.2}, "gap_eV": {"r²SCAN+rVV10": 2.91, "r²SCAN": 2.93, "PBEsol": 2.51, "LDA": 2.49, "HSE06": 3.78}, "lattice_constants_A": {"r²SCAN+rVV10": [3.207, 5.024], "r²SCAN": [3.211, 5.034], "PBEsol": [3.215, 5.023], "LDA": [3.191, 4.978], "HSE06": [3.209, 5.016]}, "what_explains_them_in_r²SCAN+rVV10": {"c_over_a": 1.566, "mean_u": 0.3878, "least_and_most_buckling_of_a_column_A": [0.39, 0.64], "volume_per_cation_site_A3": 22.38, "density_g_per_cm3": 3.612, "by_element": {"Al": {"coordination": 4.0, "bond_A": 1.903, "bader_charge_e": 2.49, "born_charge_11_33_e": [2.59, 2.76], "shift_against_N_pm_per_MV_per_cm": 0.25, "shift_against_N_pm_per_percent_of_strain": 0.93}, "Mg": {"coordination": 4.0, "bond_A": 2.048, "bader_charge_e": 1.69, "born_charge_11_33_e": [1.86, 1.98], "shift_against_N_pm_per_MV_per_cm": 0.28, "shift_against_N_pm_per_percent_of_strain": 1.81}, "Zr": {"coordination": 4.0, "bond_A": 2.052, "bader_charge_e": 2.28, "born_charge_11_33_e": [3.78, 4.06], "shift_against_N_pm_per_MV_per_cm": 0.43, "shift_against_N_pm_per_percent_of_strain": 2.49}, "N": {"coordination": 3.9, "bond_A": 1.93, "bader_charge_e": -2.37, "born_charge_11_33_e": [-2.64, -2.82]}}, "largest_shear_stress_that_the_held_shape_leaves_GPa": 0.4, "effective_polar_frequency_11_33_per_cm": [623, 530], "ions'_part_of_the_permittivity_33": {"linear": 6.55, "between fields of ±1 MV/cm": 6.54}, "with_the_ions_clamped": {"e33_C_per_m2": -0.48, "C33_GPa": 405}, "ions'_part_of_e33_C_per_m2": {"linear": 2.6, "between strains of ±0.5%": 2.61}}}}, "changes": {"from": "AlN with Mg on 12.5% of the cation sites and Zr on 12.5% of the cation sites, stress-free", "the wurtzite phase's static permittivity along c": {"r²SCAN+rVV10": -1.26, "r²SCAN": -1.24, "PBEsol": -1.45, "LDA": -1.5, "HSE06": -1.31, "methods_agree_on_the_sign": "yes"}, "the wurtzite phase's e33, in C/m²": {"r²SCAN+rVV10": -0.31, "r²SCAN": -0.31, "PBEsol": -0.35, "LDA": -0.36, "HSE06": -0.3, "methods_agree_on_the_sign": "yes"}, "the wurtzite phase's d33 with its plane clamped, in pm/V": {"r²SCAN+rVV10": -1.76, "r²SCAN": -1.71, "PBEsol": -2.23, "LDA": -2.16, "HSE06": -1.8, "methods_agree_on_the_sign": "yes"}, "the wurtzite phase's thickness coupling kt², in %": {"r²SCAN+rVV10": -3.1, "r²SCAN": -3.0, "PBEsol": -3.7, "LDA": -3.6, "HSE06": -3.0, "methods_agree_on_the_sign": "yes"}, "the wurtzite phase's C33, in GPa": {"r²SCAN+rVV10": 15, "r²SCAN": 16, "PBEsol": 16, "LDA": 16, "HSE06": 15, "methods_agree_on_the_sign": "yes"}}, "r²SCAN+rVV10_structure_of_the_wurtzite_phase": {"cell_A": [[9.622, 0.0, 0.0], [0.0, 11.111, 0.0], [0.0, 0.0, 10.047]], "fractional_positions": {"Al": "0.0002 0.0016 0.0003; 0.1634 0.2465 0.0002; 0.0017 0.1604 0.2504; 0.1691 0.4033 0.2533; 0.9955 0.9992 0.5017; 0.1640 0.2519 0.5019; 0.0019 0.1639 0.7510; 0.1662 0.4124 0.7517; 0.0068 0.4950 0.9931; 0.0040 0.4974 0.5097; 0.1615 0.7461 0.5150; 0.9953 0.6653 0.7579; 0.1646 0.9214 0.7562; 0.3295 0.0100 0.0049; 0.4972 0.2473 0.9999; 0.3367 0.1734 0.2448; 0.4933 0.4114 0.2544; 0.5031 0.2530 0.5024; 0.3320 0.1691 0.7541; 0.4919 0.4113 0.7458; 0.3248 0.4888 0.9984; 0.5100 0.9262 0.2505; 0.3296 0.4954 0.5054; 0.3314 0.6616 0.7511; 0.5008 0.9246 0.7490; 0.8376 0.2427 0.9946; 0.6737 0.0057 0.5013; 0.8349 0.2430 0.5079; 0.6665 0.1688 0.7494; 0.8398 0.4108 0.7464; 0.8405 0.7573 0.9956; 0.6661 0.6725 0.2581; 0.8284 0.9264 0.2515; 0.6646 0.4991 0.5086; 0.6731 0.6713 0.7451; 0.8370 0.9163 0.7512", "Mg": "0.1632 0.7538 0.9830; 0.1636 0.9242 0.2421; 0.5063 0.7482 0.5104; 0.6736 0.0077 0.9964; 0.6631 0.1627 0.2503; 0.8328 0.7535 0.5010", "Zr": "0.0002 0.6682 0.2462; 0.3311 0.0025 0.4880; 0.4986 0.7599 0.9825; 0.3374 0.6630 0.2548; 0.8294 0.4110 0.2523; 0.6640 0.4949 0.9803", "N": "0.9875 0.0052 0.1871; 0.1649 0.2444 0.1912; 0.0028 0.1669 0.4430; 0.1643 0.4143 0.4435; 0.0009 0.0014 0.6915; 0.1665 0.2490 0.6920; 0.0016 0.1659 0.9393; 0.1647 0.4099 0.9403; 0.0118 0.4878 0.1856; 0.1728 0.7506 0.1878; 0.0105 0.6561 0.4495; 0.1535 0.9060 0.4521; 0.0023 0.4980 0.6979; 0.1649 0.7496 0.7073; 0.9886 0.6558 0.9483; 0.1692 0.9332 0.9430; 0.3465 0.0099 0.1985; 0.4928 0.2585 0.1869; 0.3331 0.1848 0.4368; 0.4994 0.4181 0.4462; 0.3320 0.0040 0.6952; 0.4965 0.2491 0.6917; 0.3304 0.1714 0.9430; 0.4822 0.4084 0.9338; 0.3285 0.4843 0.1901; 0.5098 0.7589 0.1947; 0.3222 0.6604 0.4588; 0.5126 0.9219 0.4414; 0.3299 0.4961 0.6930; 0.4997 0.7517 0.7201; 0.3342 0.6484 0.9419; 0.4864 0.9343 0.9341; 0.6681 0.9932 0.1946; 0.8448 0.2453 0.1844; 0.6671 0.1724 0.4576; 0.8349 0.4125 0.4600; 0.6689 0.0014 0.6952; 0.8375 0.2476 0.6956; 0.6663 0.1854 0.9365; 0.8480 0.4078 0.9409; 0.6497 0.5061 0.1889; 0.8220 0.7563 0.1887; 0.6687 0.6513 0.4395; 0.8339 0.9294 0.4402; 0.6658 0.4972 0.7060; 0.8364 0.7502 0.7030; 0.6812 0.6727 0.9356; 0.8483 0.9140 0.9363"}}, "run_times": ["one phase's search with PET-MAD, and its r²SCAN+rVV10 relaxations in our DFT code (96 atoms): 206 s on 4 vCPUs (AMD EPYC).", "one phase's search with PET-MAD, and its r²SCAN+rVV10 relaxations in our DFT code (96 atoms): 168 s on 8 vCPUs (AMD EPYC).", "r²SCAN+rVV10 relaxations and responses to fields and strains, for 1 phase, in our DFT code (96 atoms): 826 s on 8 vCPUs (AMD EPYC).", "the phases relaxed again in r²SCAN, in our DFT code, with steps from PET-MAD (96 atoms): 39 s on 4 vCPUs (AMD EPYC).", "r²SCAN relaxations and responses to fields and strains, for 1 phase, in our DFT code (96 atoms): 626 s on 8 vCPUs (AMD EPYC).", "the phases relaxed again in PBEsol, in our DFT code, with steps from PET-MAD (96 atoms): 35 s on 4 vCPUs (AMD EPYC).", "PBEsol relaxations and responses to fields and strains, for 1 phase, in our DFT code (96 atoms): 413 s on 8 vCPUs (AMD EPYC).", "the phases relaxed again in LDA, in our DFT code, with steps from PET-MAD (96 atoms): 39 s on 4 vCPUs (AMD EPYC).", "LDA relaxations and responses to fields and strains, for 1 phase, in our DFT code (96 atoms): 302 s on 8 vCPUs (AMD EPYC).", "HSE06 relaxations and responses to fields and strains, for 1 phase, in our DFT code (96 atoms): 111 s on one H200."]}